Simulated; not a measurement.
{"formula": "Si3N4", "space_group": "P31c", "property": "a dopant's or impurity's charge states, levels and formation energy", "of": {"defect": "Ba on Si's site", "site": ["Si", "6c", 0.082, 0.5124, 0]}, "series": ["Guests on Si's site in Si3N4 (P31c)", "Ba on Si's site in different crystals"], "results": {"r²SCAN": {"method": {"name": "r²SCAN supercell at one k-point, searched from several starting structures in PBEsol, corrected for its size, and set against HSE06's band edges, with the energies of the states that are stable or nearly so from a larger supercell of 168 atoms", "program": "VASP 6.6.1 for the supercells and the alignment of the band edges, and our DFT code for the host's permittivities, gap in HSE06 and competing phases, with our own scripts for the search, the relaxations and the size correction", "known_error": "As it's run here, against 16 measured levels of s and p elements on a site (12 in Si or Ge), this method was 0.09 eV off on average, or 7% of the gap (34% at worst), where guessing mid-gap is 31% off. That passed our mark. It gave no value for 2 more. The tests of the method as it's run here weren't blind: the calculation, and our rules for which values count, were refined after results on those cases had been seen, though nothing was fitted to them. Localised holes have come out as much as 0.8 eV too deep, which for Zn in Ga₂O₃ was 108% of the measured depth. Formation energies were checked only for 8 interstitial 3d metals in Si, and were 0.43 eV (16%) from measured ones on average, and mostly too low.", "formation_energies": "They are VASP's, all lowered by 0.03 eV, which is our DFT code's difference from it on single points at a charge of −2, each with its own elements. That is because VASP's PAW files here are lighter."}, "values": {"host_band_gap_in_HSE06_eV": 6.13, "stable_charges": [0, -1, -2], "further_charges_may_be_stable": true, "transition_levels": [{"charges": "0/-1", "above_valence_band_eV": null, "below_conduction_band_eV": null}, {"charges": "-1/-2", "rests_on": "the carrier's orbital in the distorted cell without it, which avoids self-interaction", "above_valence_band_eV": 3.19, "below_conduction_band_eV": 2.95, "kind": "hole localised at the defect"}], "formation_energy_with_fermi_level_at_valence_band_top_eV": {"0": 7.03, "-1": 9.34, "-2": 12.52}, "formation_energy_with_fermi_level_in_mid_gap_eV": 6.27, "growth_for_these_energies": {"favours_the_defect": "most", "chemical_potentials_from_elements_at_0_K_eV": {"Ba": -2.52, "Si": -1.6}, "in_equilibrium_with": ["N₂ gas at 1000 K and 1 bar", "solid BaSi₇N₁₀ from the Materials Project"]}, "unpaired_electrons": {"0": 0, "-1": 1, "-2": 0}, "capture_of_a_carrier": {"charge_before": -1, "captures": "electron", "zero_phonon_line_eV": 2.95, "relaxation_energy_eV": 0.86, "mean_phonon_energy_meV": 89, "huang_rhys_factor": 9.7, "classical_barrier_to_nonradiative_capture_eV": 1.26, "emission_peak_if_radiative_eV": 2.08, "emission_width_at_300_K_eV": 0.67}}, "bader_charges": {"method": "Bader's partition of r²SCAN's density in our DFT code, on VASP's structures and spins, in units of e. They are usually much smaller than formal charges.", "by_the_cell's_charge": {"+1": {"guest": 1.45, "atom_that_it_replaces": 3.21, "nearest_neighbours": [{"element": "Si", "count": 1, "mean_charge": 3.21, "in_the_perfect_crystal": 3.21}, {"element": "N", "count": 8, "mean_charge": -2.3, "in_the_perfect_crystal": -2.41}]}, "0": {"guest": 1.43, "atom_that_it_replaces": 3.21, "nearest_neighbours": [{"element": "Si", "count": 3, "mean_charge": 3.2, "in_the_perfect_crystal": 3.21}, {"element": "N", "count": 8, "mean_charge": -2.37, "in_the_perfect_crystal": -2.41}]}, "−2": {"guest": 1.41, "atom_that_it_replaces": 3.21, "nearest_neighbours": [{"element": "N", "count": 7, "mean_charge": -2.37, "in_the_perfect_crystal": -2.41}]}}}, "second_code": {"method": "Our DFT code repeated the stable states in r²SCAN as single points on VASP's structures and spins, with its own PAW files and its own energies of the elements. It then searched each for a lower electronic state, with the spin free and the atoms held. The structures, the band edges, any change in a larger supercell and any hydrogen-like estimate are taken from the first calculation, so those aren't checked. For a localised carrier only the closed shell at its structure was repeated, since its energy is taken from that.", "levels_above_valence_band": {"(−1/−2)": {"VASP_eV": 3.19, "dft_eV": 3.14, "difference_as_percent_of_the_gap": -0.8}}, "formation_energy_from_the_elements_in_mid_gap": {"VASP_eV": 5.38, "dft_eV": 5.35, "difference_as_percent": -0.6}, "search_by_charge": {"+1": "It found no state more than 0.05 eV lower.", "0": "It found no state more than 0.05 eV lower.", "−2": "It found no state more than 0.05 eV lower."}}}, "HSE06": {"method": {"name": "HSE06 supercell at one k-point, with the atoms relaxed from where r²SCAN left them after a search in PBEsol, and corrected for its size, with r²SCAN's changes of energy in a larger supercell of 168 atoms", "program": "Our DFT code, after the semilocal runs in VASP 6.6.1, with our own scripts for the search, the relaxations and the size correction", "known_error": "As it's run here, against 18 measured levels of s and p elements on a site (13 in Si or Ge), this method was 0.08 eV off on average, or 9% of the gap (36% at worst), and mostly too high, where guessing mid-gap is 32% off. That passed our mark. The tests of the method as it's run here weren't blind: the calculation, and our rules for which values count, were refined after results on those cases had been seen, though nothing was fitted to them. It usually binds a localised hole less deeply than the study in r²SCAN does."}, "values": {"host_band_gap_eV": 6.13, "stable_charges": null, "transition_levels": [{"charges": "+1/0", "above_valence_band_eV": null, "below_conduction_band_eV": null}, {"charges": "0/-2", "above_valence_band_eV": 2.79, "below_conduction_band_eV": 3.34}]}}, "DD-RSH-CAM": {"method": {"name": "DD-RSH-CAM supercell at one k-point, with the atoms relaxed from where r²SCAN left them after a search in PBEsol, and corrected for its size, with r²SCAN's changes of energy in a larger supercell of 168 atoms", "program": "Our DFT code, after the semilocal runs in VASP 6.6.1, with our own scripts for the search, the relaxations and the size correction", "known_error": "As it's run here, against 16 measured levels of s and p elements on a site (13 in Si or Ge), this method was 0.10 eV off on average, or 10% of the gap (42% at worst), and mostly too high, where guessing mid-gap is 31% off. That passed our mark. It gave no value for 2 more. The tests of the method as it's run here weren't blind: the calculation, and our rules for which values count, were refined after results on those cases had been seen, though nothing was fitted to them. Localised holes have come out over 1 eV too deep, which for Li in MgO is over 150% of the measured depth."}, "values": {"host_band_gap_eV": 7.26, "stable_charges": null, "transition_levels": [{"charges": "+1/0", "above_valence_band_eV": null, "below_conduction_band_eV": null}, {"charges": "0/-1", "above_valence_band_eV": 3.46, "below_conduction_band_eV": 3.8}, {"charges": "-1/-2", "above_valence_band_eV": 3.6, "below_conduction_band_eV": 3.66}], "capture_of_a_carrier": {"charge_before": -1, "captures": "electron", "zero_phonon_line_eV": 3.66, "relaxation_energy_eV": 0.96, "mean_phonon_energy_meV": 92, "huang_rhys_factor": 10.5, "classical_barrier_to_nonradiative_capture_eV": 1.89, "emission_peak_if_radiative_eV": 2.7, "emission_width_at_300_K_eV": 0.72}}}}, "agreement": "This defect has no settled list of stable charges in HSE06 or DD-RSH-CAM, so the functionals aren't compared on those, or on whether it has donor or acceptor levels. The one level that can be compared is (−1/−2): r²SCAN and DD-RSH-CAM put it 52% and 50% of the way up their gaps, and differ by 2% of the gap. Levels that aren't settled in r²SCAN, HSE06 and DD-RSH-CAM are left out of this comparison, and may differ more. These results aren't independent: the hybrids start from r²SCAN's structures and spins, or from each other's, and try no other charge, and r²SCAN takes HSE06's band edges.", "formation_energy_from_the_elements_in_mid_gap": {"about": "The guest comes from its element at 0 K, and any atom that it replaces returns to its own, so no compound limits their chemical potentials. The Fermi level is in the middle of HSE06's gap, and each method has its own lowest charge there. The elements have r²SCAN's structures and magnetic orders in each method, but for weak moments and moves worth under 0.05 eV, and any change that r²SCAN found in a larger supercell is added in each. Unless it's noted otherwise, the r²SCAN and rev-vdW-DF2 values are VASP's, shifted by our DFT code's difference from it on single points in r²SCAN. The HSE06 value comes from the same code and supercells as its levels, with no dispersion forces. The rev-vdW-DF2 value comes from single points in VASP on r²SCAN's structures and spins, at each charge within 0.5 eV of the lowest in r²SCAN. HSE06's and rev-vdW-DF2's formation energies haven't been checked against measurements.", "r²SCAN": {"program": "VASP, shifted towards our DFT code", "charge": -1, "energy_eV": 5.35}, "HSE06": {"no_value": "It isn't settled in this method."}, "rev-vdW-DF2": {"no_value": "In r²SCAN the state in mid-gap has a localised carrier that this functional isn't expected to hold, so it wasn't run."}}, "explaining_quantities": {"about": "These are for the first supercell, and the charges that came out stable, except those whose energy is only an estimate. Each functional relaxes from the last one's structure, and stops once it's predicted to gain under 8 meV more (16 in r²SCAN, after its first step), so distances may be a few hundredths of an Å off its own minimum, or still the last one's. One k-point can split bonds that should be equal, by as much as 6% for a soft centre in a narrow gap, and so a splitting of that size doesn't show a real distortion. A guest's move off its site may be false too. Orbitals are Kohn–Sham ones at the supercell's one k-point, which misses the band edges, and count from that functional's own valence-band top with no correction for the cell's charge, so they aren't transition levels. The nearest atoms needn't all be bonded.", "host_band_edges_on_r²SCAN's_structure_with_the_mean_potentials_aligned": {"r²SCAN": {"valence_band_top_eV": 0.0, "conduction_band_bottom_eV": 5.33}, "HSE06": {"valence_band_top_eV": -0.71, "conduction_band_bottom_eV": 5.42}}, "host_static_permittivity_in_r²SCAN_principal_values": [7.6, 7.8, 7.8], "r²SCAN": {"moments_and_shares": "within VASP's atomic spheres", "nearest_atoms_of_the_replaced_atom_Å": {"N": [1.73, 1.74, 1.74, 1.75]}, "by_charge": {"+1": {"is_settled": false, "nearest_atoms_Å": {"N": [2.52, 2.54, 2.63, 2.7, 2.73, 2.73, 2.95, 3.05, 3.12], "Si": [3.03, 3.08, 3.13]}, "guest_off_its_site_Å": 2.34, "largest_move_of_a_host_atom_Å": 0.94, "the_cell's_moment_μB": 1, "moment_on_the_guest_μB": 0.01, "highest_filled_orbital": {"eV": 0.03, "percent_on_the_guest": 0}, "lowest_empty_orbital": {"eV": 0.5, "percent_on_the_guest": 3}}, "0": {"nearest_atoms_Å": {"N": [2.53, 2.56, 2.67, 2.71, 2.71, 2.74, 2.96, 3.08, 3.14], "Si": [3.05, 3.06, 3.06]}, "guest_off_its_site_Å": 2.3, "largest_move_of_a_host_atom_Å": 0.94, "the_cell's_moment_μB": 0, "highest_filled_orbital": {"eV": 0.25, "percent_on_the_guest": 3}, "lowest_empty_orbital": {"eV": 4.88, "percent_on_the_guest": 2}}, "-1": {"nearest_atoms_Å": {"N": [2.54, 2.54, 2.57, 2.7, 2.73, 2.74, 2.97, 3.08], "Si": [3.01, 3.06, 3.08, 3.12]}, "guest_off_its_site_Å": 2.31, "largest_move_of_a_host_atom_Å": 0.32, "percent_of_the_trapped_carrier_on_the_guest": 0}, "-2": {"nearest_atoms_Å": {"N": [2.5, 2.54, 2.57, 2.69, 2.7, 2.8, 2.95, 3.08], "Si": [3.05, 3.05, 3.06, 3.11]}, "guest_off_its_site_Å": 2.34, "largest_move_of_a_host_atom_Å": 0.34, "the_cell's_moment_μB": 0, "highest_filled_orbital": {"eV": 1.58, "percent_on_the_guest": 0}, "lowest_empty_orbital": {"eV": 5.4, "percent_on_the_guest": 28}}}}, "HSE06": {"moments_and_shares": "Hirshfeld's and Voronoi's, in our DFT code", "nearest_atoms_of_the_replaced_atom_Å": {"N": [1.73, 1.74, 1.74, 1.75]}, "by_charge": {"+1": {"is_settled": false, "nearest_atoms_Å": {"N": [2.52, 2.54, 2.63, 2.7, 2.72, 2.73, 2.94, 3.04, 3.12], "Si": [3.03, 3.08, 3.13]}, "guest_off_its_site_Å": 2.34, "largest_move_of_a_host_atom_Å": 0.95, "the_cell's_moment_μB": 1, "moment_on_the_guest_μB": 0.02, "highest_filled_orbital": {"eV": 0.04, "percent_on_the_guest": 0}, "lowest_empty_orbital": {"eV": 1.53, "percent_on_the_guest": 2}}, "0": {"is_settled": false, "nearest_atoms_Å": {"N": [2.52, 2.56, 2.65, 2.7, 2.71, 2.72, 2.96, 3.09], "Si": [3.04, 3.06, 3.06, 3.14]}, "guest_off_its_site_Å": 2.29, "largest_move_of_a_host_atom_Å": 0.94, "the_cell's_moment_μB": 0, "highest_filled_orbital": {"eV": 0.22, "percent_on_the_guest": 3}, "lowest_empty_orbital": {"eV": 5.89, "percent_on_the_guest": 9}}, "-2": {"is_settled": false, "nearest_atoms_Å": {"N": [2.48, 2.53, 2.56, 2.68, 2.71, 2.78, 2.95, 3.09], "Si": [3.03, 3.06, 3.06]}, "guest_off_its_site_Å": 2.32, "largest_move_of_a_host_atom_Å": 0.34, "the_cell's_moment_μB": 0, "highest_filled_orbital": {"eV": 1.49, "percent_on_the_guest": 0}, "lowest_empty_orbital": {"eV": 6.21, "percent_on_the_guest": 16}}}}, "DD-RSH-CAM": {"moments_and_shares": "Hirshfeld's and Voronoi's, in our DFT code", "nearest_atoms_of_the_replaced_atom_Å": {"N": [1.73, 1.74, 1.74, 1.75]}, "by_charge": {"+1": {"is_settled": false, "nearest_atoms_Å": {"N": [2.52, 2.56, 2.63, 2.72, 2.73, 2.73, 2.96, 3.06, 3.11], "Si": [3.01, 3.07, 3.12]}, "guest_off_its_site_Å": 2.33, "largest_move_of_a_host_atom_Å": 0.96, "the_cell's_moment_μB": 1, "moment_on_the_guest_μB": 0.02, "highest_filled_orbital": {"eV": 0.04, "percent_on_the_guest": 0}, "lowest_empty_orbital": {"eV": 2.94, "percent_on_the_guest": 3}}, "0": {"is_settled": false, "nearest_atoms_Å": {"N": [2.53, 2.56, 2.65, 2.7, 2.72, 2.75, 2.97, 3.12, 3.15], "Si": [3.03, 3.06, 3.06]}, "guest_off_its_site_Å": 2.28, "largest_move_of_a_host_atom_Å": 0.95, "the_cell's_moment_μB": 0, "highest_filled_orbital": {"eV": 0.26, "percent_on_the_guest": 3}, "lowest_empty_orbital": {"eV": 7.02, "percent_on_the_guest": 14}}, "-1": {"is_settled": false, "nearest_atoms_Å": {"N": [2.54, 2.55, 2.57, 2.68, 2.72, 2.77, 2.98, 3.11], "Si": [3.03, 3.04, 3.07, 3.15]}, "guest_off_its_site_Å": 2.3, "largest_move_of_a_host_atom_Å": 0.34, "the_cell's_moment_μB": 1, "moment_on_the_guest_μB": 0.0, "highest_filled_orbital": {"eV": 0.38, "percent_on_the_guest": 2}, "lowest_empty_orbital": {"eV": 4.57, "percent_on_the_guest": 0}}, "-2": {"is_settled": false, "nearest_atoms_Å": {"N": [2.48, 2.54, 2.58, 2.7, 2.73, 2.78, 2.97], "Si": [3.02, 3.06, 3.08]}, "guest_off_its_site_Å": 2.31, "largest_move_of_a_host_atom_Å": 0.36, "the_cell's_moment_μB": 0, "highest_filled_orbital": {"eV": 1.54, "percent_on_the_guest": 0}, "lowest_empty_orbital": {"eV": 7.32, "percent_on_the_guest": 17}}}}}, "structure": {"host": {"relaxed_in": "r²SCAN", "relaxed_by": "our DFT code", "cell": {"a": 7.753, "c": 5.62}, "sites": [["Si", "6c", 0.082, 0.5124, 0], ["Si", "6c", 0.0863, 0.8328, 0.2922], ["N", "2a", 0, 0, 0.2929], ["N", "2b", "1/3", "2/3", 0.9444], ["N", "6c", 0.0034, 0.6852, 0.0387], ["N", "6c", 0.0456, 0.3902, 0.2727]], "starting_structure": "a calculated one from the Materials Project"}, "defect_in_r²SCAN": {"supercell_vectors_Å": [[3.876, -6.714, 5.62], [-7.753, 0.0, 5.62], [-3.876, -6.714, -5.62]], "the_16_nearest_atoms_from_the_guest_by_charge_Å": {"+1, not settled": [["N", -0.44, -0.21, 2.47], ["N", 1.86, -0.32, -1.7], ["N", 2.17, 0.09, 1.49], ["N", 1.0, -2.51, -0.03], ["N", 1.03, 2.53, -0.09], ["N", -1.54, 1.73, -1.46], ["N", -1.43, -2.13, -1.45], ["Si", 1.19, 0.46, 2.75], ["N", -3.03, -0.28, 0.02], ["Si", -0.05, 2.72, -1.44], ["N", -2.05, 1.93, 1.33], ["Si", 1.87, -2.03, -1.47], ["Si", -2.77, 1.45, -0.21], ["Si", -0.66, -3.07, -0.19], ["N", -0.38, -0.21, -3.22], ["Si", -1.8, 0.84, 2.69]], "0": [["N", 1.9, -0.31, -1.65], ["N", -0.45, -0.23, 2.51], ["N", 2.18, 0.08, 1.55], ["N", 0.98, -2.52, 0.0], ["N", 1.0, 2.52, -0.05], ["N", -1.58, 1.71, -1.43], ["N", -1.46, -2.15, -1.42], ["Si", -0.09, 2.7, -1.4], ["Si", 1.85, -1.95, -1.45], ["Si", 1.18, 0.44, 2.79], ["N", -3.07, -0.3, 0.05], ["N", -2.08, 1.92, 1.36], ["Si", -2.8, 1.42, -0.18], ["Si", -0.67, -3.08, -0.16], ["Si", 1.2, 0.41, -2.98], ["N", -0.42, -0.22, -3.23]], "-1": [["N", 0.85, 2.39, -0.01], ["N", 1.91, -0.33, -1.65], ["N", -0.43, -0.21, 2.53], ["N", 2.2, 0.04, 1.56], ["N", 1.0, -2.54, 0.0], ["N", -1.59, 1.71, -1.45], ["N", -1.46, -2.16, -1.42], ["Si", -0.06, 2.68, -1.36], ["Si", 1.2, 0.46, 2.78], ["Si", 1.87, -1.96, -1.45], ["N", -3.06, -0.3, 0.05], ["Si", -2.77, 1.43, -0.18], ["Si", -0.66, -3.08, -0.17], ["N", -2.1, 1.92, 1.38], ["Si", 1.22, 0.42, -2.96], ["N", -0.4, -0.23, -3.22]], "-2": [["N", 0.7, 2.4, 0.03], ["N", 1.9, -0.3, -1.66], ["N", -0.44, -0.17, 2.52], ["N", 2.19, 0.04, 1.57], ["N", 1.0, -2.5, 0.0], ["N", -1.61, 1.75, -1.46], ["N", -1.46, -2.12, -1.43], ["Si", -0.09, 2.73, -1.35], ["Si", 1.86, -1.93, -1.46], ["Si", 1.19, 0.5, 2.77], ["N", -3.07, -0.25, 0.04], ["Si", -0.66, -3.04, -0.18], ["Si", -2.78, 1.47, -0.18], ["N", -2.13, 1.97, 1.38], ["Si", 1.22, 0.47, -2.96], ["N", -0.41, -0.18, -3.22]]}}}, "notes": {"on all the methods": ["Charges from +2 to −2 were calculated, in a supercell of 84 atoms whose images lie 9.6 Å apart. There, at one mean-value k-point, away from Γ, VASP relaxed 154 defect structures with PBEsol, and then, with r²SCAN, the best at each charge that the defect held. A relaxation stops, often at its first step in the second functional, once it is predicted to gain under 4 meV more in the first or 8 meV in the second (16 after its first step), and that gain is counted. One that runs out of steps may have up to 50 meV left. The size correction (after Kumagai and Oba) uses a static permittivity of 7.6 to 7.8 by axis. Of the structures in PBEsol, 48 began from random distortions on the reported site, at charges of +1, 0, −1 and −2. Where PBEsol left other forms near the best there, the lowest few were relaxed in r²SCAN too. That stage found no clearly lower state that is counted. Each of two sites of Si had its own search through the charges. The numbers here are for the site Si1, on which the defect costs least in PBEsol at a charge of −2.", "The levels on the other site are only for information, and are from r²SCAN's energies in the first supercell, counted from HSE06's valence-band top. On Si2 it costs 1.16 eV more in mid-gap, and has (+3/+1) at 0.51 eV; (+1/0) at 0.99 eV; (0/−1) at 1.84 eV; (−1/−2) at 2.59 eV.", "This Ba has no valence electron left to give once the defect's charge is −2, so at 0 the further holes are on the host's atoms.", "Only the nearest neighbours are listed, so longer bonds may be left out.", "An element's sites are numbered in the order in which the structure lists them.", "Every value leaves out spin–orbit coupling, which in r²SCAN hardly changes the host's gap.", "The host was relaxed with its symmetry kept. On a coarser k-mesh that both codes took, VASP's gap with the supercell's PAW files differs from our DFT code's in HSE06 by +0.006 eV (+0.1%), and in DD-RSH-CAM by +0.043 eV (+0.6%). The conduction-band bottom is set by our DFT code's gap, so depths below it from VASP's cells would change by as much against VASP's own.", "DD-RSH-CAM's share of exact exchange comes from the electronic permittivity in r²SCAN, and wasn't made self-consistent. Fitted to the screening in the random-phase approximation on r²SCAN's bands, its inverse range is 1.46 Å⁻¹.", "The search can still miss a lower structure. In 91 settled defects of a random sample, twelve further random starting structures at each charge that they held lowered the least energy at some Fermi level by over 0.1 eV in 11, in r²SCAN's first supercell. The median of those falls was 0.4 eV (17% of the gap), and the largest 1.9 eV. Counting unstable charges too, 27 of 424 states fell by over 0.1 eV. This record's values include no such further random structures.", "To scale any error here, 0.1 eV is 1.6% of this crystal's gap in HSE06. The tests and other runs of ours that the methods' notes cite mostly used earlier builds of the programs."], "on r²SCAN": ["Aligned by the mean electrostatic potential, HSE06's valence-band top lies 0.71 eV below r²SCAN's, and its conduction-band bottom 0.09 eV above r²SCAN's, whose gap is 5.33 eV with the supercell's settings. Unless it is said below, a deep level stays put while those edges move, so its depth changes by that edge's shift.", "With r²SCAN, VASP also relaxed the states that are stable or nearly so in a larger supercell, of 168 atoms whose images lie 13.4 Å apart, and corrected them likewise. That changed their energies by −0.03 eV at +1, −0.04 eV at 0, −0.09 eV at −1, −0.08 eV at −1 with the hole trapped and −0.17 eV at −2. The results include those changes, while the structures and the relaxation that follows a capture are the first cell's. Any other charge takes the change of the nearest one that was repeated without a trapped carrier. Counting from the valence-band top, the first cell alone gave (+1/0) at 0.76 eV; (0/−1) unsettled at 2.34 eV; (−1/−2) at 3.28 eV. Not all of that is settled.", "The level (0/−1) isn't settled, since if the localised hole comes out too deep, it comes out too near the valence band. The crossing (0/−2) doesn't depend on that, and lies 2.75 eV above the valence-band top. At the level (−1/−2) the hole is localised on a single N (one with 2 Si neighbours). Its energy is taken from the orbital that it empties, in the distorted cell with that orbital filled, since r²SCAN would spread it out, and moves with the valence-band top from r²SCAN to HSE06.", "At a charge of −2, it has 7 N at 2.50 to 2.95 Å, where Si had 4 N at 1.74 Å (of which 1 N is now 4.18 Å away), and lies 2.3 Å off the site. At a charge of 0, it has 8 N at 2.53 to 3.08 Å and 3 Si at 3.05 Å, where Si had 4 N at 1.74 Å and 3 Si at 2.95 to 3.10 Å (of which 1 N is now 4.88 Å away), and lies 2.3 Å off the site, and one N atom has moved 0.9 Å away from the defect's site, and two N have formed a bond of 1.51 Å. At a charge of +1, with one unpaired electron and 62% of the atoms' spin on one N, it has 8 N at 2.52 to 3.05 Å and 1 Si at 3.03 Å, where Si had 4 N at 1.74 Å and 1 Si at 3.02 Å (of which 1 N is now 4.92 Å away), and lies 2.3 Å off the site, and one N atom has moved 0.9 Å away from the defect's site, and two N have formed a bond of 1.51 Å. At a charge of −1 the defect has the localised hole. 74% of its orbital is on one N, with 9% on another N nearby. The first N's 2 bonds to Si, of 1.63 Å, lengthen by 0.06 Å. Farther out, one N at 2.91 Å moves most, by 0.17 Å.", "At a charge of −1 the defect can capture an electron from the conduction-band bottom, which frees 2.95 eV. The atoms then move, by 1.4 amu^½ Å in mass-weighted distance, and give 0.86 eV to phonons, so the emission peaks at 2.08 eV. Of that relaxation, 0.21 eV is the correction for the cell's size, mostly for the ions' polarisation beyond it. The motion and its forces are only those within the cell. By the forces that set off that motion, the phonons' mean energy is 89 meV, and so the Huang–Rhys factor is 9.7. That makes the band 0.65 eV wide at half its height in the cold, and 0.67 eV at 300 K. The two states' parabolas cross 1.3 eV up, which is the classical barrier to capture without light. Any error in HSE06's gap passes into these energies. Stiff modes rule the phonons' mean energy, so the Huang–Rhys factor is a lower bound. The electron is taken from its band's edge, though by this method it first traps itself in this crystal, by 0.35 eV, which would lower the zero-phonon line by as much. In our tests of an earlier version of this method in GaN, emission peaks were 0.15 to 0.9 eV too low, or 4 to 26% of its gap.", "At a charge of +1, but for the move of the valence-band top to HSE06's, holes are bound hardly more deeply than in the perfect crystal, if at all, and may lie on the host. So that charge isn't counted. By this method a hole also traps itself in the perfect crystal, by perhaps 0.29 eV, so no more than the rest of its depth binds it to the defect. Whether a charge more positive than 0 is stable isn't known, since that turns on an energy that this method can't give.", "These numbers aren't settled, and are only for information. With the Fermi level at the valence-band top, the formation energy came out at 7.75 eV at a charge of +2 and 6.28 eV at +1. Counted from the valence-band top, the runs put the level (+1/0) at 0.75 eV and the level (0/−1) at 2.31 eV.", "N₂ is taken as no richer than at 1000 K and 1 bar, and all else is at 0 K.", "The supercell's shape and volume were held, and the strain around this Ba reaches its images, so the formation energies may be too high or too low.", "The charge −1 may not be stable, since its hole moves with a band edge that may lie far beyond HSE06's. HSE06 often makes so wide a gap too narrow, by a few tenths of an eV or, in the widest, by over 2 eV, so levels may lie further from one edge or both than is given, and one just inside the true gap may be missed. The edges' error also passes into the formation energies of charged states, and of those with a shallow or localised carrier.", "The chemical potentials rest on energies at 0 K in r²SCAN, by our DFT code, of the elements, the host and any competing phases, each relaxed within its symmetry and searched for lower magnetic states in small cells. Those phases were picked from lists of known and predicted crystals by earlier calculations and learned potentials' estimates, so one may have been missed. Unmeasured cells that seem to be only the host with a little of the guest weren't counted.", "By these energies, which may misrank them, this crystal lies at least 3 meV per atom above another form of its formula. Competing phases that are at least four fifths that formula were raised by as much for that part of their atoms, or that difference would count many times over.", "At a charge of −2, 0 and +1 it has moved so far that it is really an interstitial beside a vacancy."], "on HSE06": ["Our DFT code then relaxed the perfect cell and six of the defect's structures in HSE06, on the same lattice. The perfect cell's atoms moved by up to 0.01 Å, which gained 0.01 eV, and the defect's structures were given the same moves beforehand. The valence-band top and the gap of 6.13 eV are HSE06's by our DFT code for the crystal's own cell, whose atoms were relaxed likewise, but on a k-mesh and with its symmetry kept. That hardly changed the gap.", "The study in r²SCAN has these doubts. At a charge of +1, but for the move of the valence-band top to HSE06's, holes are bound hardly more deeply than in the perfect crystal, if at all, and may lie on the host. So that charge isn't counted. By this method a hole also traps itself in the perfect crystal, by perhaps 0.29 eV, so no more than the rest of its depth binds it to the defect. Whether a charge more positive than 0 is stable isn't known, since that turns on an energy that this method can't give. The hybrid started only from its structures, so a level beside a charge of +1 isn't settled here either.", "At each structure's end our DFT code searched for a lower electronic state, with the net spin free. The atoms were held in that search, so it can miss a state that is lower only once they have moved. For the states that count it found none more than 0.03 eV lower.", "With r²SCAN, VASP also relaxed the states that are stable or nearly so in a larger supercell, of 168 atoms whose images lie 13.4 Å apart, and corrected them likewise. That changed their energies by −0.03 eV at +1, −0.04 eV at 0, −0.08 eV at −1 and −0.17 eV at −2. HSE06 wasn't run in that cell, and its energies at those charges are given the same changes. Any other charge takes the change of the nearest one that was repeated without a trapped carrier. Where its own hole is spread and not trapped, that state takes the change of the one without it.", "As the Fermi level rises through the gap, the defect's charge seems to go from +1 to 0, then −2. (+1/0) isn't settled, and came out 0.54 eV above the valence-band top and 5.60 eV below the conduction-band bottom. (0/−2) lies 2.79 eV above the valence-band top and 3.34 eV below the conduction-band bottom. It takes more than one electron at once, but there the charge −1 lies 0.01 eV higher, so near that a negative U isn't shown.", "Counting from the valence-band top, the study from r²SCAN's energies, in the same gap, has (+1/0) at 0.75 eV; (0/−1) unsettled at 2.31 eV; (−1/−2) at 3.19 eV. That study's energy at a charge of −1 isn't plain r²SCAN's, whose self-interaction tends to spread a carrier. The trapped hole's energy is taken from its orbital, as calculated in the same structure without that carrier. Not all of that study's levels are settled.", "At a charge of −2, it has 7 N at 2.48 to 2.95 Å, where Si had 4 N at 1.74 Å (of which 1 N is now 4.16 Å away), and lies 2.3 Å off the site. At a charge of 0, it has 7 N at 2.52 to 2.96 Å and 3 Si at 3.05 Å, where Si had 4 N at 1.74 Å and 3 Si at 2.96 to 3.10 Å (of which 1 N is now 4.87 Å away), and lies 2.3 Å off the site, and one N atom has moved 0.9 Å away from the defect's site, and two N have formed a bond of 1.50 Å. At a charge of +1, with one unpaired electron and 65% of the atoms' spin on one N, it has 8 N at 2.52 to 3.04 Å and 1 Si at 3.03 Å, where Si had 4 N at 1.74 Å and 1 Si at 3.02 Å (of which 1 N is now 4.93 Å away), and lies 2.3 Å off the site, and one N atom has moved 0.9 Å away from the defect's site, and two N have formed a bond of 1.50 Å.", "The defect's own relaxation in HSE06 gained 0.05 eV at +2, 0.02 eV at +1, 0.02 eV at 0, 0.02 eV at −1 and 0.02 eV at −2. With self-interaction taken out, the study in r²SCAN traps a hole 3.19 eV from the valence-band top, at a charge of −1. Methods can differ by half an eV or more on such a carrier, even on one structure.", "The following capture's numbers are only for information, and aren't settled, since one of its two states isn't counted as stable. At a charge of 0 the defect can capture an electron from the conduction-band bottom, which frees 3.32 eV. The atoms then move, by 5.0 amu^½ Å in mass-weighted distance, and give 3.27 eV to phonons, so the emission peaks at 0.05 eV. Of that relaxation, 0.12 eV is the correction for the cell's size, mostly for the ions' polarisation beyond it. The motion and its forces are only those within the cell. By the forces that set off that motion, the phonons' mean energy is 25 meV, and so the Huang–Rhys factor is 129. That makes the band 0.68 eV wide at half its height in the cold, and 1.01 eV at 300 K. The two states' parabolas cross 0.00 eV up, which is the classical barrier to capture without light. Any error in HSE06's gap passes into these energies. This capture is at the level (0/−1), 2.81 eV above the valence-band top and 3.32 eV below the conduction-band bottom. That isn't among the levels above, since the state at a charge of −1 misses being stable by 0.01 eV where it comes nearest. In that state, with one unpaired electron and 69% of the atoms' spin on one N, it has 7 N at 2.53 to 2.97 Å and 3 Si at 3.03 to 3.06 Å, where Si had 4 N at 1.74 Å and 3 Si at 2.96 to 3.10 Å (of which 1 N is now 4.22 Å away), and lies 2.3 Å off the site.", "HSE06 often makes so wide a gap too narrow, by a few tenths of an eV or, in the widest, by over 2 eV, so levels may lie further from one edge or both than is given, and one just inside the true gap may be missed.", "The search can miss holes that are trapped on separate anions, and the hybrid was given a further start for them only where its notes say so, on one choice of atoms. So a state with several holes may lie lower than any here, by some tenths of an eV or more, which would move or add levels on the valence band's side.", "At a charge of −2, 0 and +1 it has moved so far that it is really an interstitial beside a vacancy."], "on DD-RSH-CAM": ["Our DFT code then relaxed the perfect cell and six of the defect's structures in DD-RSH-CAM, on the same lattice. The perfect cell's atoms moved by up to 0.02 Å, which gained 0.04 eV, and the defect's structures were given the same moves beforehand. The valence-band top and the gap of 7.26 eV are DD-RSH-CAM's by our DFT code for the crystal's own cell, whose atoms were relaxed likewise, but on a k-mesh and with its symmetry kept. That widened the gap by 0.02 eV. DD-RSH-CAM's share of exact exchange falls from 100% at short range to 25% at long range, which is the inverse of the crystal's electronic permittivity, and is half way between at 0.3 Å.", "The study in r²SCAN has these doubts. At a charge of +1, but for the move of the valence-band top to HSE06's, holes are bound hardly more deeply than in the perfect crystal, if at all, and may lie on the host. So that charge isn't counted. By this method a hole also traps itself in the perfect crystal, by perhaps 0.29 eV, so no more than the rest of its depth binds it to the defect. Whether a charge more positive than 0 is stable isn't known, since that turns on an energy that this method can't give. The hybrid started only from its structures, so a level beside a charge of +1 isn't settled here either.", "At each structure's end our DFT code searched for a lower electronic state, with the net spin free. The atoms were held in that search, so it can miss a state that is lower only once they have moved. For the states that count it found none more than 0.03 eV lower.", "With r²SCAN, VASP also relaxed the states that are stable or nearly so in a larger supercell, of 168 atoms whose images lie 13.4 Å apart, and corrected them likewise. That changed their energies by −0.03 eV at +1, −0.04 eV at 0, −0.08 eV at −1 and −0.17 eV at −2. DD-RSH-CAM wasn't run in that cell, and its energies at those charges are given the same changes. Any other charge takes the change of the nearest one that was repeated without a trapped carrier. Where its own hole is spread and not trapped, that state takes the change of the one without it.", "As the Fermi level rises through the gap, the defect's charge seems to go from +1 to 0, then −1, then −2. (+1/0) isn't settled, and came out 1.29 eV above the valence-band top and 5.97 eV below the conduction-band bottom. (0/−1) lies 3.46 eV above the valence-band top and 3.80 eV below the conduction-band bottom. (−1/−2) lies 3.60 eV above the valence-band top and 3.66 eV below the conduction-band bottom.", "Counting from the valence-band top, the study from r²SCAN's energies, in HSE06's gap of 6.1 eV, has (+1/0) at 0.75 eV; (0/−1) unsettled at 2.31 eV; (−1/−2) at 3.19 eV. That puts (+1/0) 5.38 eV and (−1/−2) 2.95 eV below HSE06's conduction-band bottom. That study's energy at a charge of −1 isn't plain r²SCAN's, whose self-interaction tends to spread a carrier. The trapped hole's energy is taken from its orbital, as calculated in the same structure without that carrier. Not all of that study's levels are settled.", "At a charge of −2, it has 7 N at 2.48 to 2.97 Å and 1 Si at 3.02 Å, where Si had 4 N at 1.74 Å and 1 Si at 2.96 Å (of which 1 N is now 4.16 Å away), and lies 2.3 Å off the site. At a charge of −1, with one unpaired electron and 72% of the atoms' spin on one N, it has 7 N at 2.54 to 2.98 Å and 3 Si at 3.03 to 3.07 Å, where Si had 4 N at 1.74 Å and 3 Si at 2.96 to 3.11 Å (of which 1 N is now 4.23 Å away), and lies 2.3 Å off the site. At a charge of 0, it has 7 N at 2.53 to 2.97 Å and 3 Si at 3.03 to 3.06 Å, where Si had 4 N at 1.74 Å and 3 Si at 2.96 to 3.11 Å (of which 1 N is now 4.87 Å away), and lies 2.3 Å off the site, and one N atom has moved 1.0 Å away from the defect's site, and two N have formed a bond of 1.49 Å. At a charge of +1, with one unpaired electron and 70% of the atoms' spin on one N, it has 8 N at 2.52 to 3.06 Å and 2 Si at 3.01 to 3.07 Å, where Si had 4 N at 1.74 Å and 2 Si at 2.96 to 3.02 Å (of which 1 N is now 4.92 Å away), and lies 2.3 Å off the site, and one N atom has moved 1.0 Å away from the defect's site, and two N have formed a bond of 1.49 Å.", "The defect's own relaxation in DD-RSH-CAM gained 0.10 eV at +2, 0.04 eV at +1, 0.03 eV at 0, 0.03 eV at −1 and 0.03 eV at −2. With self-interaction taken out, the study in r²SCAN traps a hole 3.19 eV from the valence-band top, at a charge of −1. Methods can differ by half an eV or more on such a carrier, even on one structure.", "At a charge of −1 the defect can capture an electron from the conduction-band bottom, which frees 3.66 eV. The atoms then move, by 1.3 amu^½ Å in mass-weighted distance, and give 0.96 eV to phonons, so the emission peaks at 2.70 eV. Of that relaxation, 0.19 eV is the correction for the cell's size, mostly for the ions' polarisation beyond it. The motion and its forces are only those within the cell. By the forces that set off that motion, the phonons' mean energy is 92 meV, and so the Huang–Rhys factor is 10. That makes the band 0.70 eV wide at half its height in the cold, and 0.72 eV at 300 K. The two states' parabolas cross 1.9 eV up, which is the classical barrier to capture without light. Any error in DD-RSH-CAM's gap passes into these energies. Stiff modes rule the phonons' mean energy, so the Huang–Rhys factor is a lower bound. This hybrid's light, as it's calculated here, wasn't checked against measurement.", "The charge −1 is stable by only 0.07 eV, which is within this method's error, so it may not be stable at all.", "The search can miss holes that are trapped on separate anions, and the hybrid was given a further start for them only where its notes say so, on one choice of atoms. So a state with several holes may lie lower than any here, by some tenths of an eV or more, which would move or add levels on the valence band's side.", "At a charge of −2, −1, 0 and +1 it has moved so far that it is really an interstitial beside a vacancy."]}, "run_times": ["HSE06 single point, with a search for lower states, in our DFT code, 2 runs (84 atoms): 182 to 766 s each on 8 vCPUs (AMD EPYC).", "HSE06 relaxation, with a search for lower states, in our DFT code, 7 runs (84 atoms): 106 to 1,314 s each on 8 vCPUs (AMD EPYC, Intel Xeon).", "HSE06 band edges of the host in our DFT code (28 atoms): 16 s on 16 vCPUs (AMD EPYC).", "HSE06 relaxation of the host's own cell in our DFT code (28 atoms): 45 s on 8 vCPUs (AMD EPYC).", "HSE06 band edges of the host in our DFT code (28 atoms): 135 s on 8 vCPUs (Intel Xeon).", "DD-RSH-CAM single point, with a search for lower states, in our DFT code, 2 runs (84 atoms): 237 to 345 s each on 8 vCPUs (AMD EPYC, Intel Xeon).", "DD-RSH-CAM relaxation, with a search for lower states, in our DFT code, 7 runs (84 atoms): 117 to 2,028 s each on 8 vCPUs (AMD EPYC, Intel Xeon).", "DD-RSH-CAM band edges of the host in our DFT code (28 atoms): 34 s on 16 vCPUs (AMD EPYC).", "DD-RSH-CAM relaxation of the host's own cell in our DFT code (28 atoms): 90 s on 8 vCPUs (AMD EPYC).", "DD-RSH-CAM band edges of the host in our DFT code (28 atoms): 92 s on 8 vCPUs (AMD EPYC).", "HSE06 single point of a reference in our DFT code, 2 runs (1 to 2 atoms): 13 to 30 s each on 8 vCPUs (AMD EPYC).", "r²SCAN single point, with a search for lower states, in our DFT code, 5 runs (84 atoms): 33 to 133 s each on 8 vCPUs (AMD EPYC, Intel Xeon).", "r²SCAN single point of a reference in our DFT code, 2 runs (1 to 2 atoms): 3 to 4 s each on 8 vCPUs (AMD EPYC).", "G₀W₀ of the host in our DFT code (28 atoms): 11 s on 16 vCPUs (AMD EPYC).", "G₀W₀ of a doped supercell in our DFT code (84 atoms): 191 s on 16 vCPUs (Intel Xeon)."]}